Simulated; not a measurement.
{"material": "amorphous Ta₀.₈Y₀.₂O₂.₃ on 4H-SiC", "family": "amorphous insulators on GaN and silicon carbide", "design": {"channel": "4H-SiC", "host": "Ta", "guest": "Y", "share": 0.2, "nitrogen": 0}, "what": "one periodic stack of amorphous Ta₀.₈Y₀.₂O₂.₃ and 4H-SiC(0001), with two interfaces", "formula": "Ta24Y6C120H24O81Si120", "method": "Quenched from the melt with the learned potential PET-MAD, and partly relaxed in r²SCAN with the channel's inner planes held. The barriers use this stack's line-up, HSE06 edges for the channel, and dielectric-dependent PBE0 edges for the vibrating glass. The channel is two mirrored halves, whose backs are capped with hydrogen and face each other across a gap.", "check_against_measurements": {"summary": "Barriers for holes were compared with 18 photoemission values from three groups, mostly of simple oxides on GaN. A change of insulator within one group's values was 0.63 eV off, against 1.03 eV for predicting no change, but among the metal oxides alone it was hardly better than predicting no change. Barriers for electrons failed the same check (1.6 eV off, no better than no change), and oxynitrides, the interface's own dipole and the other properties are unchecked.", "properties": {"barrier for holes": {"bar": "missed, with an error in a change of 0.63 eV, where 0.5 was allowed and predicting no change gives 1.03", "least_change_taken_as_resolved": "0.65 eV"}}, "failed": {"barrier for electrons": "an error in a change of 1.63 eV, against a bar of 0.50 and 1.60 for predicting no change"}}, "known_limit": "Against 12 measured cases on GaN and SiC, ten of this method's conduction edges were within about 0.8 eV, as often high as low. MgO's was about 3 eV too low, and that of an oxide of Al and Ti 1.5 eV too high. So a change in the barrier for electrons between insulators was no better than predicting none.", "caveats": ["By our own rule, a cell is partly crystallised if its cations' strongest Bragg peak is over half a perfect crystal's. Glassy ones have 0.15 to 0.4 of it, and some lie between.", "The hybrid's gaps of these glasses can miss those of real films by about 2 eV either way. Silica's is 9.9 eV against a measured 8.9 (Afanas'ev and Stesmans, 2000), and MgO's barriers on GaN are 2.3 eV for holes and 0.1 for electrons, against a measured 1.2 and 2.8 (Supardan and colleagues, 2019)."], "quench_ps": 13.8, "partly_crystallised": false, "strongest_bragg_peak_of_the_cations": 0.266, "barriers_ev": {"electrons": 0.1, "holes": 2.332}, "r2scan_gap_at_one_k_point_ev": 2.196, "largest_force_left_ev_angstrom": 0.223, "structure_from_learned_potential": {"lattice_angstrom": [[9.228, 5.328, 0.0], [-9.228, 5.328, 0.0], [0.0, 0.0, 46.354]], "sites_fractional": [["Si", 0.9978, 0.5028, 0.5923], ["Si", 0.1721, 0.8385, 0.5918], ["Si", 0.0072, 0.0082, 0.591], ["Si", 0.1659, 0.3378, 0.591], ["Si", 0.3333, 0.6719, 0.5921], ["Si", 0.3373, 0.1721, 0.5886], ["Si", 0.5004, 0.5059, 0.5929], ["Si", 0.6708, 0.8396, 0.5921], ["Si", 0.5019, 0.0037, 0.5909], ["Si", 0.6696, 0.34, 0.5919], ["Si", 0.836, 0.6777, 0.5927], ["Si", 0.8329, 0.172, 0.5915], ["C", 0.1662, 0.6691, 0.5785], ["C", 0.3361, 0.0027, 0.577], ["C", 0.1693, 0.1723, 0.5768], ["C", 0.334, 0.5056, 0.5781], ["C", 0.5024, 0.8363, 0.5782], ["C", 0.5041, 0.3406, 0.5779], ["C", 0.6682, 0.6722, 0.5785], ["C", 0.8374, 0.0057, 0.5783], ["C", 0.6668, 0.1712, 0.5776], ["C", 0.8347, 0.5083, 0.5786], ["C", 0.005, 0.8394, 0.5783], ["C", 0.9984, 0.3372, 0.5778], ["Si", 0.1662, 0.6666, 0.5374], ["Si", 0.3337, 0.9999, 0.5366], ["Si", 0.1666, 0.1674, 0.5365], ["Si", 0.3336, 0.5013, 0.5374], ["Si", 0.5004, 0.8333, 0.5372], ["Si", 0.5012, 0.3352, 0.5371], ["Si", 0.6667, 0.6674, 0.5375], ["Si", 0.834, 0.001, 0.5372], ["Si", 0.6666, 0.1675, 0.537], ["Si", 0.8335, 0.5018, 0.5375], ["Si", 0.0008, 0.834, 0.5373], ["Si", 0.9994, 0.334, 0.5372], ["C", 0.1667, 0.5, 0.5234], ["C", 0.3333, 0.8333, 0.5234], ["C", 0.1667, 1.0, 0.5234], ["C", 0.3333, 0.3333, 0.5234], ["C", 0.5, 0.6667, 0.5234], ["C", 0.5, 0.1667, 0.5234], ["C", 0.6667, 0.5, 0.5234], ["C", 0.8333, 0.8333, 0.5234], ["C", 0.6667, 1.0, 0.5234], ["C", 0.8333, 0.3333, 0.5234], ["C", 0.0, 0.6667, 0.5234], ["C", 0.0, 0.1667, 0.5234], ["Si", 0.1667, 0.5, 0.4826], ["Si", 0.3333, 0.8333, 0.4826], ["Si", 0.1667, 1.0, 0.4826], ["Si", 0.3333, 0.3333, 0.4826], ["Si", 0.5, 0.6667, 0.4826], ["Si", 0.5, 0.1667, 0.4826], ["Si", 0.6667, 0.5, 0.4826], ["Si", 0.8333, 0.8333, 0.4826], ["Si", 0.6667, 1.0, 0.4826], ["Si", 0.8333, 0.3333, 0.4826], ["Si", 0.0, 0.6667, 0.4826], ["Si", 0.0, 0.1667, 0.4826], ["C", 0.1667, 0.6667, 0.469], ["C", 0.3333, 0.0, 0.469], ["C", 0.1667, 0.1667, 0.469], ["C", 0.3333, 0.5, 0.469], ["C", 0.5, 0.8333, 0.469], ["C", 0.5, 0.3333, 0.469], ["C", 0.6667, 0.6667, 0.469], ["C", 0.8333, 0.0, 0.469], ["C", 0.6667, 0.1667, 0.469], ["C", 0.8333, 0.5, 0.469], ["C", 0.0, 0.8333, 0.469], ["C", 0.0, 0.3333, 0.469], ["Si", 0.1667, 0.6667, 0.4282], ["Si", 0.3333, 0.0, 0.4282], ["Si", 0.1667, 0.1667, 0.4282], ["Si", 0.3333, 0.5, 0.4282], ["Si", 0.5, 0.8333, 0.4282], ["Si", 0.5, 0.3333, 0.4282], ["Si", 0.6667, 0.6667, 0.4282], ["Si", 0.8333, 0.0, 0.4282], ["Si", 0.6667, 0.1667, 0.4282], ["Si", 0.8333, 0.5, 0.4282], ["Si", 0.0, 0.8333, 0.4282], ["Si", 0.0, 0.3333, 0.4282], ["C", 1.0, 0.5, 0.4148], ["C", 0.1667, 0.8333, 0.4148], ["C", 0.0, 0.0, 0.4148], ["C", 0.1667, 0.3333, 0.4148], ["C", 0.3333, 0.6667, 0.4148], ["C", 0.3333, 0.1667, 0.4148], ["C", 0.5, 0.5, 0.4148], ["C", 0.6667, 0.8333, 0.4148], ["C", 0.5, 1.0, 0.4148], ["C", 0.6667, 0.3333, 0.4148], ["C", 0.8333, 0.6667, 0.4148], ["C", 0.8333, 0.1667, 0.4148], ["Si", 1.0, 0.5, 0.3739], ["Si", 0.1667, 0.8333, 0.3739], ["Si", 0.0, 0.0, 0.3739], ["Si", 0.1667, 0.3333, 0.3739], ["Si", 0.3333, 0.6667, 0.3739], ["Si", 0.3333, 0.1667, 0.3739], ["Si", 0.5, 0.5, 0.3739], ["Si", 0.6667, 0.8333, 0.3739], ["Si", 0.5, 1.0, 0.3739], ["Si", 0.6667, 0.3333, 0.3739], ["Si", 0.8333, 0.6667, 0.3739], ["Si", 0.8333, 0.1667, 0.3739], ["C", 0.1667, 0.6667, 0.3603], ["C", 0.3333, 0.0, 0.3603], ["C", 0.1667, 0.1667, 0.3603], ["C", 0.3333, 0.5, 0.3603], ["C", 0.5, 0.8333, 0.3603], ["C", 0.5, 0.3333, 0.3603], ["C", 0.6667, 0.6667, 0.3603], ["C", 0.8333, 0.0, 0.3603], ["C", 0.6667, 0.1667, 0.3603], ["C", 0.8333, 0.5, 0.3603], ["C", 0.0, 0.8333, 0.3603], ["C", 0.0, 0.3333, 0.3603], ["H", 0.1667, 0.6667, 0.3372], ["H", 0.3333, 0.0, 0.3372], ["H", 0.1667, 0.1667, 0.3372], ["H", 0.3333, 0.5, 0.3372], ["H", 0.5, 0.8333, 0.3372], ["H", 0.5, 0.3333, 0.3372], ["H", 0.6667, 0.6667, 0.3372], ["H", 0.8333, 0.0, 0.3372], ["H", 0.6667, 0.1667, 0.3372], ["H", 0.8333, 0.5, 0.3372], ["H", 0.0, 0.8333, 0.3372], ["H", 0.0, 0.3333, 0.3372], ["Si", 0.9985, 0.5004, 0.0006], ["Si", 0.1634, 0.8313, 0.0025], ["Si", 0.9904, 0.9934, 0.9991], ["Si", 0.167, 0.335, 0.9995], ["Si", 0.3258, 0.6663, 0.9995], ["Si", 0.3288, 0.1638, 0.0016], ["Si", 0.4985, 0.5005, 0.0004], ["Si", 0.6595, 0.8327, 0.9986], ["Si", 0.494, 0.9976, 0.999], ["Si", 0.6641, 0.3346, 0.9999], ["Si", 0.8286, 0.6658, 0.9997], ["Si", 0.8335, 0.1669, 0.9985], ["C", 0.1628, 0.6652, 0.0148], ["C", 0.3309, 0.999, 0.0146], ["C", 0.16, 0.1637, 0.0126], ["C", 0.3324, 0.5016, 0.0131], ["C", 0.4941, 0.832, 0.0131], ["C", 0.4966, 0.3327, 0.0137], ["C", 0.6639, 0.6672, 0.0132], ["C", 0.8282, 0.9981, 0.013], ["C", 0.6639, 0.166, 0.0119], ["C", 0.8309, 0.5002, 0.0133], ["C", 0.9951, 0.8311, 0.0136], ["C", 0.9996, 0.3338, 0.0131], ["Si", 0.1664, 0.6663, 0.0549], ["Si", 0.3335, 0.9998, 0.0548], ["Si", 0.1648, 0.1659, 0.054], ["Si", 0.3333, 0.5007, 0.0541], ["Si", 0.4991, 0.8332, 0.0539], ["Si", 0.4996, 0.3333, 0.0544], ["Si", 0.6663, 0.6671, 0.0541], ["Si", 0.8324, 0.9996, 0.0538], ["Si", 0.6662, 0.1662, 0.0535], ["Si", 0.833, 0.5002, 0.0542], ["Si", 0.9987, 0.8329, 0.0544], ["Si", 0.0, 0.3332, 0.054], ["C", 0.1667, 0.5, 0.0678], ["C", 0.3333, 0.8333, 0.0678], ["C", 0.1667, 1.0, 0.0678], ["C", 0.3333, 0.3333, 0.0678], ["C", 0.5, 0.6667, 0.0678], ["C", 0.5, 0.1667, 0.0678], ["C", 0.6667, 0.5, 0.0678], ["C", 0.8333, 0.8333, 0.0678], ["C", 0.6667, 1.0, 0.0678], ["C", 0.8333, 0.3333, 0.0678], ["C", 0.0, 0.6667, 0.0678], ["C", 0.0, 0.1667, 0.0678], ["Si", 0.1667, 0.5, 0.1086], ["Si", 0.3333, 0.8333, 0.1086], ["Si", 0.1667, 1.0, 0.1086], ["Si", 0.3333, 0.3333, 0.1086], ["Si", 0.5, 0.6667, 0.1086], ["Si", 0.5, 0.1667, 0.1086], ["Si", 0.6667, 0.5, 0.1086], ["Si", 0.8333, 0.8333, 0.1086], ["Si", 0.6667, 1.0, 0.1086], ["Si", 0.8333, 0.3333, 0.1086], ["Si", 0.0, 0.6667, 0.1086], ["Si", 0.0, 0.1667, 0.1086], ["C", 0.1667, 0.6667, 0.1222], ["C", 0.3333, 0.0, 0.1222], ["C", 0.1667, 0.1667, 0.1222], ["C", 0.3333, 0.5, 0.1222], ["C", 0.5, 0.8333, 0.1222], ["C", 0.5, 0.3333, 0.1222], ["C", 0.6667, 0.6667, 0.1222], ["C", 0.8333, 0.0, 0.1222], ["C", 0.6667, 0.1667, 0.1222], ["C", 0.8333, 0.5, 0.1222], ["C", 0.0, 0.8333, 0.1222], ["C", 0.0, 0.3333, 0.1222], ["Si", 0.1667, 0.6667, 0.163], ["Si", 0.3333, 0.0, 0.163], ["Si", 0.1667, 0.1667, 0.163], ["Si", 0.3333, 0.5, 0.163], ["Si", 0.5, 0.8333, 0.163], ["Si", 0.5, 0.3333, 0.163], ["Si", 0.6667, 0.6667, 0.163], ["Si", 0.8333, 0.0, 0.163], ["Si", 0.6667, 0.1667, 0.163], ["Si", 0.8333, 0.5, 0.163], ["Si", 0.0, 0.8333, 0.163], ["Si", 0.0, 0.3333, 0.163], ["C", 1.0, 0.5, 0.1764], ["C", 0.1667, 0.8333, 0.1764], ["C", 0.0, 0.0, 0.1764], ["C", 0.1667, 0.3333, 0.1764], ["C", 0.3333, 0.6667, 0.1764], ["C", 0.3333, 0.1667, 0.1764], ["C", 0.5, 0.5, 0.1764], ["C", 0.6667, 0.8333, 0.1764], ["C", 0.5, 1.0, 0.1764], ["C", 0.6667, 0.3333, 0.1764], ["C", 0.8333, 0.6667, 0.1764], ["C", 0.8333, 0.1667, 0.1764], ["Si", 1.0, 0.5, 0.2173], ["Si", 0.1667, 0.8333, 0.2173], ["Si", 0.0, 0.0, 0.2173], ["Si", 0.1667, 0.3333, 0.2173], ["Si", 0.3333, 0.6667, 0.2173], ["Si", 0.3333, 0.1667, 0.2173], ["Si", 0.5, 0.5, 0.2173], ["Si", 0.6667, 0.8333, 0.2173], ["Si", 0.5, 1.0, 0.2173], ["Si", 0.6667, 0.3333, 0.2173], ["Si", 0.8333, 0.6667, 0.2173], ["Si", 0.8333, 0.1667, 0.2173], ["C", 0.1667, 0.6667, 0.2309], ["C", 0.3333, 0.0, 0.2309], ["C", 0.1667, 0.1667, 0.2309], ["C", 0.3333, 0.5, 0.2309], ["C", 0.5, 0.8333, 0.2309], ["C", 0.5, 0.3333, 0.2309], ["C", 0.6667, 0.6667, 0.2309], ["C", 0.8333, 0.0, 0.2309], ["C", 0.6667, 0.1667, 0.2309], ["C", 0.8333, 0.5, 0.2309], ["C", 0.0, 0.8333, 0.2309], ["C", 0.0, 0.3333, 0.2309], ["H", 0.1667, 0.6667, 0.254], ["H", 0.3333, 0.0, 0.254], ["H", 0.1667, 0.1667, 0.254], ["H", 0.3333, 0.5, 0.254], ["H", 0.5, 0.8333, 0.254], ["H", 0.5, 0.3333, 0.254], ["H", 0.6667, 0.6667, 0.254], ["H", 0.8333, 0.0, 0.254], ["H", 0.6667, 0.1667, 0.254], ["H", 0.8333, 0.5, 0.254], ["H", 0.0, 0.8333, 0.254], ["H", 0.0, 0.3333, 0.254], ["O", 0.3222, 0.1461, 0.9664], ["O", 0.2747, 0.0689, 0.8616], ["O", 0.687, 0.3473, 0.627], ["O", 0.1297, 0.7372, 0.6828], ["Y", 0.9408, 0.1582, 0.925], ["O", 0.4937, 0.5118, 0.6275], ["O", 0.2867, 0.6308, 0.6813], ["O", 0.6479, 0.2464, 0.793], ["Ta", 0.6532, 0.4778, 0.935], ["Ta", 0.2073, 0.0864, 0.6548], ["Y", 0.9324, 0.607, 0.8786], ["O", 0.3773, 0.2077, 0.8044], ["O", 0.9172, 0.421, 0.7765], ["Ta", 0.5118, 0.6321, 0.8441], ["Ta", 0.8514, 0.8564, 0.6555], ["O", 0.8309, 0.4692, 0.84], ["O", 0.1166, 0.2814, 0.7774], ["O", 0.7965, 0.9855, 0.6735], ["O", 0.4699, 0.3894, 0.9163], ["O", 0.9496, 0.8044, 0.7382], ["O", 0.2584, 0.794, 0.7312], ["O", 0.6439, 0.8303, 0.9639], ["O", 0.2981, 0.8276, 0.9212], ["O", 0.9524, 0.1276, 0.8708], ["Ta", 0.6635, 0.026, 0.6551], ["O", 0.8356, 0.9286, 0.9127], ["O", 0.4037, 0.6182, 0.9179], ["O", 0.1282, 0.9724, 0.9224], ["O", 0.9807, 0.4936, 0.6277], ["O", 0.1659, 0.8303, 0.9671], ["O", 0.6647, 0.3577, 0.9649], ["O", 0.5607, 0.2333, 0.8564], ["Ta", 0.8742, 0.9308, 0.8622], ["O", 0.8138, 0.1708, 0.6268], ["O", 0.5277, 0.4697, 0.8526], ["O", 0.7953, 0.4998, 0.6804], ["O", 0.5023, 0.9916, 0.6263], ["O", 0.5016, 0.496, 0.9644], ["O", 0.1876, 0.3461, 0.9643], ["Ta", 0.7916, 0.4567, 0.8018], ["O", 0.49, 0.9369, 0.7694], ["O", 0.3659, 0.1045, 0.7538], ["Ta", 0.8247, 0.6312, 0.7139], ["Ta", 0.6058, 0.1841, 0.8926], ["O", 0.7223, 0.3871, 0.9065], ["O", 0.2476, 0.6517, 0.7898], ["O", 0.948, 0.8244, 0.88], ["O", 0.3969, 0.398, 0.7621], ["O", 0.4488, 0.1313, 0.9162], ["O", 0.3258, 0.6814, 0.628], ["O", 0.8161, 0.665, 0.9638], ["O", 0.7393, 0.7803, 0.7741], ["O", 0.077, 0.5136, 0.904], ["O", 0.2588, 0.2523, 0.6737], ["Ta", 0.1381, 0.6397, 0.9358], ["O", 0.3675, 0.9553, 0.8166], ["O", 0.1767, 0.3192, 0.909], ["O", 0.4798, 0.9646, 0.8776], ["Ta", 0.4662, 0.0895, 0.7853], ["O", 0.0201, 0.0116, 0.6272], ["Ta", 0.3937, 0.2606, 0.8431], ["Y", 0.1745, 0.9404, 0.7171], ["O", 0.8495, 0.1731, 0.9641], ["O", 0.4851, 0.681, 0.7452], ["O", 0.7067, 0.1967, 0.6744], ["O", 0.7203, 0.1133, 0.9079], ["O", 0.0, 0.6924, 0.9233], ["O", 0.1078, 0.0076, 0.7808], ["Ta", 0.9209, 0.829, 0.9307], ["O", 0.8413, 0.7129, 0.6277], ["O", 0.1686, 0.1432, 0.7286], ["O", 0.6443, 0.5005, 0.7962], ["O", 0.6905, 0.862, 0.6279], ["O", 0.307, 0.0058, 0.6748], ["Ta", 0.3575, 0.7432, 0.7569], ["O", 0.3026, 0.6616, 0.9642], ["O", 0.6655, 0.8095, 0.8599], ["O", 0.4891, 0.8976, 0.6756], ["Ta", 0.9271, 0.8336, 0.7836], ["O", 0.9092, 0.9018, 0.8237], ["Y", 0.3169, 0.4696, 0.6546], ["O", 0.3419, 0.5987, 0.8584], ["Ta", 0.301, 0.8076, 0.6581], ["O", 0.1839, 0.5249, 0.7412], ["O", 0.7451, 0.6493, 0.9136], ["O", 0.2453, 0.296, 0.8455], ["Ta", 0.2329, 0.2003, 0.7642], ["O", 0.0677, 0.4219, 0.8233], ["Ta", 0.8308, 0.3827, 0.6565], ["Y", 0.5289, 0.8574, 0.9294], ["O", 0.9696, 0.9676, 0.9637], ["O", 0.9971, 0.412, 0.6831], ["Ta", 0.3341, 0.4376, 0.9327], ["O", 0.765, 0.7249, 0.6859], ["O", 0.4914, 0.633, 0.8044], ["O", 0.3339, 0.1661, 0.6234], ["O", 0.0321, 0.9395, 0.6771], ["Ta", 0.2951, 0.9951, 0.9403], ["Ta", 0.3146, 0.9189, 0.8555], ["Ta", 0.1157, 0.5707, 0.7062], ["O", 0.159, 0.3351, 0.6255], ["Ta", 0.099, 0.4471, 0.7846], ["O", 0.0109, 0.5144, 0.9653], ["Ta", 0.5605, 0.5809, 0.7685], ["Y", 0.1316, 0.3896, 0.8653], ["O", 0.4718, 0.9869, 0.9636], ["O", 0.9315, 0.6687, 0.7941], ["O", 0.1927, 0.8468, 0.6272], ["O", 0.152, 0.7439, 0.8608], ["O", 0.957, 0.5712, 0.7256], ["O", 0.6694, 0.5434, 0.738]]}, "structure_after_r2scan": {"lattice_angstrom": [[9.228, 5.328, 0.0], [-9.228, 5.328, 0.0], [0.0, 0.0, 46.354]], "sites_fractional": [["Si", 0.999, 0.4995, 0.5916], ["Si", 0.173, 0.8353, 0.5918], ["Si", 0.0077, 0.004, 0.5913], ["Si", 0.1669, 0.3349, 0.5909], ["Si", 0.3342, 0.6678, 0.5909], ["Si", 0.3375, 0.1686, 0.5889], ["Si", 0.5011, 0.5024, 0.5923], ["Si", 0.6717, 0.8359, 0.5916], ["Si", 0.5028, 0.9997, 0.5909], ["Si", 0.6695, 0.3358, 0.5914], ["Si", 0.8357, 0.6727, 0.592], ["Si", 0.8343, 0.1694, 0.5912], ["C", 0.1668, 0.6666, 0.5782], ["C", 0.3371, 0.0003, 0.5772], ["C", 0.1696, 0.169, 0.5771], ["C", 0.3347, 0.5021, 0.5777], ["C", 0.5034, 0.8335, 0.5779], ["C", 0.504, 0.3368, 0.5779], ["C", 0.6686, 0.669, 0.5782], ["C", 0.8385, 0.0033, 0.5785], ["C", 0.6676, 0.1678, 0.5776], ["C", 0.8349, 0.5046, 0.5783], ["C", 0.0054, 0.836, 0.5784], ["C", 0.9996, 0.3343, 0.5776], ["Si", 0.1662, 0.6663, 0.5372], ["Si", 0.334, 0.9996, 0.5367], ["Si", 0.1666, 0.1668, 0.5367], ["Si", 0.3336, 0.5005, 0.5371], ["Si", 0.5007, 0.8329, 0.537], ["Si", 0.5011, 0.3343, 0.5371], ["Si", 0.6666, 0.6669, 0.5373], ["Si", 0.8345, 0.0007, 0.5372], ["Si", 0.6665, 0.1668, 0.537], ["Si", 0.8335, 0.5011, 0.5373], ["Si", 0.0011, 0.8336, 0.5373], ["Si", 0.9996, 0.3334, 0.537], ["C", 0.1667, 0.5, 0.5234], ["C", 0.3333, 0.8333, 0.5234], ["C", 0.1667, 1.0, 0.5234], ["C", 0.3333, 0.3333, 0.5234], ["C", 0.5, 0.6667, 0.5234], ["C", 0.5, 0.1667, 0.5234], ["C", 0.6667, 0.5, 0.5234], ["C", 0.8333, 0.8333, 0.5234], ["C", 0.6667, 1.0, 0.5234], ["C", 0.8333, 0.3333, 0.5234], ["C", 0.0, 0.6667, 0.5234], ["C", 0.0, 0.1667, 0.5234], ["Si", 0.1667, 0.5, 0.4826], ["Si", 0.3333, 0.8333, 0.4826], ["Si", 0.1667, 1.0, 0.4826], ["Si", 0.3333, 0.3333, 0.4826], ["Si", 0.5, 0.6667, 0.4826], ["Si", 0.5, 0.1667, 0.4826], ["Si", 0.6667, 0.5, 0.4826], ["Si", 0.8333, 0.8333, 0.4826], ["Si", 0.6667, 1.0, 0.4826], ["Si", 0.8333, 0.3333, 0.4826], ["Si", 0.0, 0.6667, 0.4826], ["Si", 0.0, 0.1667, 0.4826], ["C", 0.1667, 0.6667, 0.469], ["C", 0.3333, 0.0, 0.469], ["C", 0.1667, 0.1667, 0.469], ["C", 0.3333, 0.5, 0.469], ["C", 0.5, 0.8333, 0.469], ["C", 0.5, 0.3333, 0.469], ["C", 0.6667, 0.6667, 0.469], ["C", 0.8333, 0.0, 0.469], ["C", 0.6667, 0.1667, 0.469], ["C", 0.8333, 0.5, 0.469], ["C", 0.0, 0.8333, 0.469], ["C", 0.0, 0.3333, 0.469], ["Si", 0.1667, 0.6667, 0.4282], ["Si", 0.3333, 0.0, 0.4282], ["Si", 0.1667, 0.1667, 0.4282], ["Si", 0.3333, 0.5, 0.4282], ["Si", 0.5, 0.8333, 0.4282], ["Si", 0.5, 0.3333, 0.4282], ["Si", 0.6667, 0.6667, 0.4282], ["Si", 0.8333, 0.0, 0.4282], ["Si", 0.6667, 0.1667, 0.4282], ["Si", 0.8333, 0.5, 0.4282], ["Si", 0.0, 0.8333, 0.4282], ["Si", 0.0, 0.3333, 0.4282], ["C", 1.0, 0.5, 0.4148], ["C", 0.1667, 0.8333, 0.4148], ["C", 0.0, 0.0, 0.4148], ["C", 0.1667, 0.3333, 0.4148], ["C", 0.3333, 0.6667, 0.4148], ["C", 0.3333, 0.1667, 0.4148], ["C", 0.5, 0.5, 0.4148], ["C", 0.6667, 0.8333, 0.4148], ["C", 0.5, 1.0, 0.4148], ["C", 0.6667, 0.3333, 0.4148], ["C", 0.8333, 0.6667, 0.4148], ["C", 0.8333, 0.1667, 0.4148], ["Si", 1.0, 0.5, 0.3739], ["Si", 0.1667, 0.8333, 0.3739], ["Si", 0.0, 0.0, 0.3739], ["Si", 0.1667, 0.3333, 0.3739], ["Si", 0.3333, 0.6667, 0.3739], ["Si", 0.3333, 0.1667, 0.3739], ["Si", 0.5, 0.5, 0.3739], ["Si", 0.6667, 0.8333, 0.3739], ["Si", 0.5, 1.0, 0.3739], ["Si", 0.6667, 0.3333, 0.3739], ["Si", 0.8333, 0.6667, 0.3739], ["Si", 0.8333, 0.1667, 0.3739], ["C", 0.1667, 0.6667, 0.3603], ["C", 0.3333, 0.0, 0.3603], ["C", 0.1667, 0.1667, 0.3603], ["C", 0.3333, 0.5, 0.3603], ["C", 0.5, 0.8333, 0.3603], ["C", 0.5, 0.3333, 0.3603], ["C", 0.6667, 0.6667, 0.3603], ["C", 0.8333, 0.0, 0.3603], ["C", 0.6667, 0.1667, 0.3603], ["C", 0.8333, 0.5, 0.3603], ["C", 0.0, 0.8333, 0.3603], ["C", 0.0, 0.3333, 0.3603], ["H", 0.1667, 0.6667, 0.3372], ["H", 0.3333, 0.0, 0.3372], ["H", 0.1667, 0.1667, 0.3372], ["H", 0.3333, 0.5, 0.3372], ["H", 0.5, 0.8333, 0.3372], ["H", 0.5, 0.3333, 0.3372], ["H", 0.6667, 0.6667, 0.3372], ["H", 0.8333, 0.0, 0.3372], ["H", 0.6667, 0.1667, 0.3372], ["H", 0.8333, 0.5, 0.3372], ["H", 0.0, 0.8333, 0.3372], ["H", 0.0, 0.3333, 0.3372], ["Si", 0.9982, 0.4979, 0.0011], ["Si", 0.1643, 0.8299, 0.0018], ["Si", 0.9913, 0.9917, 0.999], ["Si", 0.1653, 0.3314, 0.9996], ["Si", 0.3272, 0.6656, 0.9998], ["Si", 0.3292, 0.162, 0.0011], ["Si", 0.498, 0.4975, 0.0001], ["Si", 0.6616, 0.8304, 0.999], ["Si", 0.4936, 0.9947, 0.9995], ["Si", 0.6646, 0.3331, 0.0002], ["Si", 0.8297, 0.6639, 0.9999], ["Si", 0.8303, 0.1639, 0.999], ["C", 0.1634, 0.6642, 0.0147], ["C", 0.3304, 0.9974, 0.0144], ["C", 0.1608, 0.1619, 0.0125], ["C", 0.3315, 0.4992, 0.0126], ["C", 0.4957, 0.8303, 0.0133], ["C", 0.4963, 0.3305, 0.0136], ["C", 0.6638, 0.6642, 0.0131], ["C", 0.8292, 0.9966, 0.0131], ["C", 0.6626, 0.1641, 0.0122], ["C", 0.8315, 0.4985, 0.0136], ["C", 0.9966, 0.83, 0.0133], ["C", 0.9985, 0.3308, 0.0131], ["Si", 0.1664, 0.6663, 0.0548], ["Si", 0.3332, 0.9995, 0.0547], ["Si", 0.1648, 0.1654, 0.0539], ["Si", 0.3332, 0.5002, 0.054], ["Si", 0.4992, 0.8328, 0.054], ["Si", 0.4994, 0.3328, 0.0543], ["Si", 0.6661, 0.6663, 0.054], ["Si", 0.8326, 0.9993, 0.0539], ["Si", 0.6657, 0.1659, 0.0537], ["Si", 0.8331, 0.4999, 0.0543], ["Si", 0.999, 0.8327, 0.0543], ["Si", 0.9999, 0.3327, 0.0541], ["C", 0.1667, 0.5, 0.0678], ["C", 0.3333, 0.8333, 0.0678], ["C", 0.1667, 1.0, 0.0678], ["C", 0.3333, 0.3333, 0.0678], ["C", 0.5, 0.6667, 0.0678], ["C", 0.5, 0.1667, 0.0678], ["C", 0.6667, 0.5, 0.0678], ["C", 0.8333, 0.8333, 0.0678], ["C", 0.6667, 1.0, 0.0678], ["C", 0.8333, 0.3333, 0.0678], ["C", 0.0, 0.6667, 0.0678], ["C", 0.0, 0.1667, 0.0678], ["Si", 0.1667, 0.5, 0.1086], ["Si", 0.3333, 0.8333, 0.1086], ["Si", 0.1667, 1.0, 0.1086], ["Si", 0.3333, 0.3333, 0.1086], ["Si", 0.5, 0.6667, 0.1086], ["Si", 0.5, 0.1667, 0.1086], ["Si", 0.6667, 0.5, 0.1086], ["Si", 0.8333, 0.8333, 0.1086], ["Si", 0.6667, 1.0, 0.1086], ["Si", 0.8333, 0.3333, 0.1086], ["Si", 0.0, 0.6667, 0.1086], ["Si", 0.0, 0.1667, 0.1086], ["C", 0.1667, 0.6667, 0.1222], ["C", 0.3333, 0.0, 0.1222], ["C", 0.1667, 0.1667, 0.1222], ["C", 0.3333, 0.5, 0.1222], ["C", 0.5, 0.8333, 0.1222], ["C", 0.5, 0.3333, 0.1222], ["C", 0.6667, 0.6667, 0.1222], ["C", 0.8333, 0.0, 0.1222], ["C", 0.6667, 0.1667, 0.1222], ["C", 0.8333, 0.5, 0.1222], ["C", 0.0, 0.8333, 0.1222], ["C", 0.0, 0.3333, 0.1222], ["Si", 0.1667, 0.6667, 0.163], ["Si", 0.3333, 0.0, 0.163], ["Si", 0.1667, 0.1667, 0.163], ["Si", 0.3333, 0.5, 0.163], ["Si", 0.5, 0.8333, 0.163], ["Si", 0.5, 0.3333, 0.163], ["Si", 0.6667, 0.6667, 0.163], ["Si", 0.8333, 0.0, 0.163], ["Si", 0.6667, 0.1667, 0.163], ["Si", 0.8333, 0.5, 0.163], ["Si", 0.0, 0.8333, 0.163], ["Si", 0.0, 0.3333, 0.163], ["C", 1.0, 0.5, 0.1764], ["C", 0.1667, 0.8333, 0.1764], ["C", 0.0, 0.0, 0.1764], ["C", 0.1667, 0.3333, 0.1764], ["C", 0.3333, 0.6667, 0.1764], ["C", 0.3333, 0.1667, 0.1764], ["C", 0.5, 0.5, 0.1764], ["C", 0.6667, 0.8333, 0.1764], ["C", 0.5, 1.0, 0.1764], ["C", 0.6667, 0.3333, 0.1764], ["C", 0.8333, 0.6667, 0.1764], ["C", 0.8333, 0.1667, 0.1764], ["Si", 1.0, 0.5, 0.2173], ["Si", 0.1667, 0.8333, 0.2173], ["Si", 0.0, 0.0, 0.2173], ["Si", 0.1667, 0.3333, 0.2173], ["Si", 0.3333, 0.6667, 0.2173], ["Si", 0.3333, 0.1667, 0.2173], ["Si", 0.5, 0.5, 0.2173], ["Si", 0.6667, 0.8333, 0.2173], ["Si", 0.5, 1.0, 0.2173], ["Si", 0.6667, 0.3333, 0.2173], ["Si", 0.8333, 0.6667, 0.2173], ["Si", 0.8333, 0.1667, 0.2173], ["C", 0.1667, 0.6667, 0.2309], ["C", 0.3333, 0.0, 0.2309], ["C", 0.1667, 0.1667, 0.2309], ["C", 0.3333, 0.5, 0.2309], ["C", 0.5, 0.8333, 0.2309], ["C", 0.5, 0.3333, 0.2309], ["C", 0.6667, 0.6667, 0.2309], ["C", 0.8333, 0.0, 0.2309], ["C", 0.6667, 0.1667, 0.2309], ["C", 0.8333, 0.5, 0.2309], ["C", 0.0, 0.8333, 0.2309], ["C", 0.0, 0.3333, 0.2309], ["H", 0.1667, 0.6667, 0.254], ["H", 0.3333, 0.0, 0.254], ["H", 0.1667, 0.1667, 0.254], ["H", 0.3333, 0.5, 0.254], ["H", 0.5, 0.8333, 0.254], ["H", 0.5, 0.3333, 0.254], ["H", 0.6667, 0.6667, 0.254], ["H", 0.8333, 0.0, 0.254], ["H", 0.6667, 0.1667, 0.254], ["H", 0.8333, 0.5, 0.254], ["H", 0.0, 0.8333, 0.254], ["H", 0.0, 0.3333, 0.254], ["O", 0.3239, 0.1461, 0.9656], ["O", 0.3012, 0.0337, 0.8681], ["O", 0.6864, 0.3382, 0.6267], ["O", 0.1405, 0.7151, 0.6819], ["Y", 0.9582, 0.1477, 0.9313], ["O", 0.4956, 0.5049, 0.6269], ["O", 0.2936, 0.6079, 0.6799], ["O", 0.6663, 0.1958, 0.7966], ["Ta", 0.6553, 0.4729, 0.935], ["Ta", 0.2094, 0.0601, 0.6548], ["Y", 0.956, 0.5872, 0.8778], ["O", 0.3893, 0.1561, 0.8093], ["O", 0.9207, 0.372, 0.7729], ["Ta", 0.5069, 0.5818, 0.8442], ["Ta", 0.8553, 0.8422, 0.6556], ["O", 0.8551, 0.4416, 0.8404], ["O", 0.1336, 0.2372, 0.776], ["O", 0.8045, 0.9746, 0.6734], ["O", 0.4704, 0.3752, 0.9161], ["O", 0.9555, 0.7762, 0.7381], ["O", 0.2747, 0.7575, 0.7312], ["O", 0.6512, 0.8262, 0.9643], ["O", 0.2952, 0.8222, 0.9182], ["O", 0.9564, 0.0821, 0.8598], ["Ta", 0.6674, 0.0109, 0.6548], ["O", 0.8537, 0.9276, 0.9106], ["O", 0.3884, 0.5923, 0.918], ["O", 0.1358, 0.9669, 0.9221], ["O", 0.9822, 0.4859, 0.627], ["O", 0.171, 0.8283, 0.9661], ["O", 0.667, 0.3549, 0.9652], ["O", 0.5866, 0.2067, 0.8592], ["Ta", 0.8679, 0.8854, 0.8596], ["O", 0.8181, 0.1694, 0.627], ["O", 0.539, 0.4295, 0.8535], ["O", 0.8002, 0.4796, 0.6792], ["O", 0.5059, 0.9842, 0.6265], ["O", 0.4969, 0.4878, 0.964], ["O", 0.1777, 0.3337, 0.9637], ["Ta", 0.8104, 0.4113, 0.802], ["O", 0.4908, 0.8784, 0.7747], ["O", 0.3793, 0.0509, 0.7602], ["Ta", 0.8283, 0.6061, 0.7121], ["Ta", 0.646, 0.1827, 0.8949], ["O", 0.7312, 0.3909, 0.9072], ["O", 0.2482, 0.5969, 0.7891], ["O", 0.9503, 0.7936, 0.8803], ["O", 0.4182, 0.3416, 0.7638], ["O", 0.4785, 0.1264, 0.9188], ["O", 0.3276, 0.6758, 0.6267], ["O", 0.8233, 0.6633, 0.964], ["O", 0.7441, 0.7254, 0.7748], ["O", 0.0847, 0.5058, 0.9058], ["O", 0.2508, 0.2216, 0.6744], ["Ta", 0.1365, 0.6322, 0.9365], ["O", 0.4159, 0.9271, 0.8276], ["O", 0.1735, 0.2901, 0.9083], ["O", 0.5326, 0.953, 0.8883], ["Ta", 0.4826, 0.0389, 0.7917], ["O", 0.0212, 0.0009, 0.6277], ["Ta", 0.4048, 0.2185, 0.8471], ["Y", 0.1834, 0.8962, 0.7164], ["O", 0.8355, 0.1652, 0.9644], ["O", 0.4862, 0.6267, 0.7457], ["O", 0.7056, 0.1793, 0.6742], ["O", 0.8182, 0.1844, 0.9], ["O", 0.9971, 0.6794, 0.9231], ["O", 0.1173, 0.9599, 0.7828], ["Ta", 0.925, 0.821, 0.9302], ["O", 0.8401, 0.7013, 0.6272], ["O", 0.1971, 0.1008, 0.7297], ["O", 0.6643, 0.4522, 0.7949], ["O", 0.6929, 0.8554, 0.6275], ["O", 0.3153, 0.9849, 0.675], ["Ta", 0.3631, 0.6952, 0.7573], ["O", 0.3095, 0.6661, 0.9641], ["O", 0.6571, 0.7655, 0.8581], ["O", 0.4956, 0.8765, 0.675], ["Ta", 0.9371, 0.7852, 0.7829], ["O", 0.9039, 0.8371, 0.8228], ["Y", 0.3219, 0.4409, 0.6555], ["O", 0.3338, 0.5404, 0.8581], ["Ta", 0.3096, 0.7941, 0.6568], ["O", 0.1853, 0.4829, 0.7392], ["O", 0.7357, 0.6497, 0.9157], ["O", 0.2546, 0.2507, 0.8477], ["Ta", 0.2509, 0.1504, 0.7661], ["O", 0.0621, 0.3671, 0.8202], ["Ta", 0.8325, 0.3615, 0.6542], ["Y", 0.5077, 0.8224, 0.9327], ["O", 0.9731, 0.9697, 0.963], ["O", 0.0004, 0.3891, 0.681], ["Ta", 0.3289, 0.4137, 0.9323], ["O", 0.7692, 0.708, 0.6861], ["O", 0.4902, 0.572, 0.8043], ["O", 0.3335, 0.16, 0.6238], ["O", 0.0356, 0.9092, 0.6765], ["Ta", 0.3077, 0.9981, 0.9396], ["Ta", 0.3516, 0.8899, 0.8661], ["Ta", 0.1238, 0.5416, 0.7045], ["O", 0.162, 0.3331, 0.6254], ["Ta", 0.1018, 0.3951, 0.7817], ["O", 0.0117, 0.5078, 0.9659], ["Ta", 0.5706, 0.5335, 0.7688], ["Y", 0.1118, 0.3238, 0.8629], ["O", 0.468, 0.976, 0.9641], ["O", 0.9497, 0.6236, 0.792], ["O", 0.1954, 0.8447, 0.6275], ["O", 0.1816, 0.721, 0.8631], ["O", 0.9716, 0.5569, 0.7231], ["O", 0.6726, 0.5056, 0.7356]]}, "definitions": "The barrier for holes is the channel's valence edge less the insulator's, and that for electrons is the insulator's conduction edge less the channel's. By our own rule, the glass's valence edge passes over one filled level for every 20 anions, which in oxides usually puts it 0.2 to 0.7 eV under the highest, and with nitrogen can put it further. Its conduction edge passes over up to as many empty levels that are spread over fewer than ten atoms.", "run_times": ["r²SCAN and HSE06 on the channel's crystal (8 atoms): 8 s on 16 vCPUs (Intel Xeon).", "melt, quench and vibrations of the glass with PET-MAD, 6 runs (99 atoms): 1,159 to 2,492 s each on 4 vCPUs (AMD EPYC, Intel Xeon).", "r²SCAN relaxation of the glass in the DFT code, 6 runs (99 atoms): 208 to 518 s each on 16 vCPUs (AMD EPYC, Intel Xeon).", "levels of the glass in the DFT code, once with HSE06 and twice with dielectric-dependent PBE0, 6 runs (99 atoms): 199 to 825 s each on 16 vCPUs (AMD EPYC, Intel Xeon).", "melt and quench of the insulator on the channel with PET-MAD, 10 runs (279 atoms): 1,349 to 1,879 s each on 16 vCPUs (AMD EPYC).", "r²SCAN relaxation of the stack in the DFT code, 10 runs (375 atoms): 204 to 418 s each on 16 vCPUs (AMD EPYC, Intel Xeon)."]}